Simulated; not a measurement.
{"formula": "YVO4", "space_group": "I4_1/a", "property": "point defect", "of": {"defect": "Mn on Y's site"}, "method": {"name": "HSE06 supercell at one k-point, with the atoms held where r²SCAN left them after a search in PBEsol, and corrected for its size", "program": "VASP 6.6.1, with our DFT code for the band gap and the permittivities, and pydefect 0.10.1 for the correction", "known_error": "Twelve levels of V to Ni in five semiconductors, none an oxide or halide, lay 0.2 eV too near the valence band on average and up to 0.75."}, "notes": ["Charges from +4 to −2 were calculated, in a supercell of 60 atoms whose images lie 9.7 Å apart. There, at one mean-value k-point, away from Γ, VASP relaxed 36 defect structures with PBEsol, and then, with r²SCAN, the best at each charge that the defect held. A relaxation stops, often at its first step in the second functional, once it is predicted to gain under 4 meV more in the first or 8 meV in the second, and that gain is counted. One that runs out of steps may have up to 50 meV left. The size correction (after Kumagai and Oba) uses a static permittivity of 12.0 to 17.4 by axis.", "VASP then ran HSE06 on six of the defect's structures and on the perfect cell, with the atoms held. Those are the states that were stable in r²SCAN or might become so, and the hybrid hasn't tested any other charge. The valence-band top is the perfect cell's highest level, moved by r²SCAN's step from its k-point to the true top, and the gap of 4.4 eV is HSE06's by our DFT code.", "In such a compound of V, HSE06's gap may be too wide as well as too narrow, and the levels' depths err with it.", "The remaining notes are on the crystal's structure and ground state.", "A real form can lie above another if it is made at high pressure or temperature. DFT can also misrank two forms, as r²SCAN puts rutile above anatase, and hcp Co above bcc.", "In our tests on thirteen oxides of pentavalent V, the gap in r²SCAN was from 13% narrower than the measured one to 30% wider, and more often wider."], "caution": "Some of these results are doubtful; see the notes after them.", "values": {"host_band_gap_eV": 4.4, "stable_charges": [4, 1, 0, -1], "transition_levels": [{"charges": "+4/+1", "above_valence_band_eV": 0.06, "below_conduction_band_eV": 4.34}, {"charges": "+1/0", "above_valence_band_eV": 0.85, "below_conduction_band_eV": 3.55}, {"charges": "0/-1", "above_valence_band_eV": 1.48, "below_conduction_band_eV": 2.92}]}, "structure": {"origin_choice": 2, "cell": {"a": 5.028, "c": 11.203}, "sites": [["Y", "4a", 0, 0.25, 0.125], ["V", "4b", 0, 0.25, 0.625], ["O", "16f", 0.1446, 0.0034, 0.2946]], "relaxed_in": "r²SCAN", "starting_structure": "a calculated one from the Materials Project"}, "ground_state": {"method": "r²SCAN", "program": "our DFT code", "energy_above_hull_meV_per_atom": 24, "magnetic_order": "none"}, "notes_on_the_results": {"notes": ["As the Fermi level rises through the gap, the defect's charge goes from +4 to +1, then 0, then −1. (+4/+1) lies 0.06 eV above the valence-band top and 4.34 eV below the conduction-band bottom. It takes more than one electron at once (negative U), and there the charge +3 lies 0.28 eV higher and +2 lies 0.29 eV higher. (+1/0) lies 0.85 eV above the valence-band top and 3.55 eV below the conduction-band bottom. (0/−1) lies 1.48 eV above the valence-band top and 2.92 eV below the conduction-band bottom.", "Counting from the valence-band top, the study from r²SCAN's energies, in the same gap, has (+4/+1) at 0.59 eV; (+1/0) at 1.39 eV; (0/−1) at 1.88 eV.", "At a charge of +4, it has 4 O at 1.63 Å, where Y had 8 O at 2.35 to 2.38 Å (of which 4 O are now 2.90 to 2.94 Å away), and 8 O atoms have moved 0.7 to 0.8 Å towards the defect's site. At a charge of +1, with three unpaired electrons and 91% of the atoms' spin on one Mn, it has 5 O at 1.80 to 2.00 Å, where Y had 8 O at 2.35 to 2.38 Å (of which 3 O are now 2.88 to 3.19 Å away), and lies 0.7 Å off the site. At a charge of 0, with four unpaired electrons and 92% of the atoms' spin on one Mn, it has 5 O at 1.94 to 2.13 Å, where Y had 8 O at 2.35 to 2.38 Å (of which 3 O are now 2.60 to 2.96 Å away), and lies 0.5 Å off the site. At a charge of −1, with five unpaired electrons and 96% of the atoms' spin on one Mn, it has 8 O at 2.26 to 2.46 Å, where Y had 8 O at 2.35 to 2.38 Å.", "At a charge of +4, HSE06 leaves a force of 1.5 eV/Å, net of any in the perfect cell, on an atom, so that state might gain up to some tenths of an eV by relaxing.", "At a charge of +3 at least one starting structure didn't settle, or rearranged the whole cell, and is left out. Where Mn has a partly filled d or f shell, its levels are less sure, since its structures and spins are r²SCAN's, and a hybrid too can misplace such a shell. That near the valence-band top, and at so high a charge, (+4/+1) may not lie in the gap at all, given the error of the correction for the cell's size.", "Places off the site weren't searched at a charge of +4, and so small an ion may lie lower at one. Only the nearest neighbours are listed, so longer bonds may be left out.", "The remaining notes are on the crystal's structure and ground state.", "The crystal lies 24 meV per atom above another structure of this formula, a measured one (COD 9009764) in space group I4_1/amd."]}, "run_times": {"this_property": ["Our DFT code, r²SCAN single point (12 atoms, 75 k-points): 4 s on 4 vCPUs (Intel Xeon 6975P-C).", "Our DFT code, HSE06 single point with band energies (12 atoms, 32 k-points, bands at 2 k-points): 19 s on 16 vCPUs (Intel Xeon).", "Our DFT code, r²SCAN single point with band energies (12 atoms, 128 k-points, bands at 4 k-points): 6 s on 4 vCPUs (AMD EPYC).", "Our DFT code, r²SCAN DFPT Γ-point phonons, permittivity and Born charges with their ground state (12 atoms, 75 k-points, further k-points of its own for the field's response): 27 s on 4 vCPUs (Intel Xeon 6975P-C).", "pydefect, finite-size charge corrections, 40 runs: 1 to 3 s each on 4 vCPUs (AMD EPYC), summing to 91 s.", "Its runs, timed or not, include those on the perfect crystal, and the semilocal search for the defect's structures."]}}